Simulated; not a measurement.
{"material": "amorphous As₄₃Ga₂₁S₂₇Se₉", "family": "infrared chalcogenide glasses", "design": {"base": "As", "second": "S", "second_percent": 27, "third": "Ga", "third_percent": 21, "fourth": "Se", "fourth_percent": 9}, "nominal_atomic_percent": {"As": 43.0, "Ga": 21.0, "S": 27.0, "Se": 9.0}, "method": "One cell of this glass, which learned potentials quenched from the melt and DFT then relaxed. One cell's values scatter about the glass's. The melts were cooled under a load, which was chosen to bring six trial glasses near their measured densities. So fast a quench leaves more disorder than a real glass has, and the composition may really crystallise or unmix. VASP then calculated the cells in r²SCAN+rVV10 at one k-point, without spin. A cell counts as relaxed if no force is over 0.15 eV/Å. A learned potential proposes how the ions follow a strain or a field, and directions in which it slides are pinned. That can leave one cell's modulus a fifth too high. The moduli are Voigt's averages, an upper bound. Neighbours are counted within 0.4 Å of the sum of their covalent radii but not across four-membered rings, and their means are over the atoms. The mean bond length averages each kind of bond's median. The formation energy is from the elements' crystals and molecules, whose runs had their own cutoff and k-meshes, with no correction. The electrons' responses are plain r²SCAN's. The spectrum is of independent electrons on a finer mesh, with the empty bands raised by HSE06's shift. Tauc's line is fitted where α is 100,000 to 400,000 per cm. The index is at 1550 nm, from that spectrum alone. The index leaves out the defects' absorption, below the Tauc gap or under 0.25 eV in r²SCAN. A nearly gapless cell's index can be a fifth from the others'.", "check_against_measurements": {"summary": "Against measurements on chalcogenide films and glasses, this method's mean error, and its root-mean-square error in a change, were: density 3% low and 4% (32 cases, and 1 with no value); Young's modulus 14% low and 20% (32 cases); index 7% high and 11% (18 cases); dielectric constant κ 4% high and 24% (8 cases, and 2 with no value); Tauc gap 22% low and 29% (27 cases). Over amorphous materials of all sorts, they were 1% high and 2% for 50 bond lengths, and 1% high and 13% for 53 coordination numbers. Between like materials the Tauc gap did no better than predicting no change. There were too few cases to judge dielectric constant κ. No formation energy or thermal conductivity was compared.", "properties": {"density": {"bar": "met", "least_change_taken_as_resolved": "10%"}, "Young's modulus": {"bar": "missed, with an error in a change of 20%, against a bar of 13% and 44% for predicting no change", "least_change_taken_as_resolved": "22%"}, "refractive index": {"bar": "missed, with an error in a change of 11%, against a bar of 3.5% and 22% for predicting no change", "least_change_taken_as_resolved": "13%"}, "mean bond length": {"bar": "missed, with an error in a change of 2.7% among films, against a bar of 2% and 22% for predicting no change", "least_change_taken_as_resolved": "4%"}, "mean coordination number": {"bar": "missed, with an error in a change of 13% (15% among films), against a bar of 10% and 69% for predicting no change", "least_change_taken_as_resolved": "17%"}}, "failed": {"Tauc gap, between like materials": "an error in a change of 29%, against a bar of 9% and 24% for predicting no change"}}, "atoms_in_the_cell": {"As": 43, "Ga": 21, "S": 27, "Se": 9}, "density_g_per_cm3": 4.237, "youngs_modulus_gpa": 34.639, "mean_coordination": 3.06, "mean_bond_length_angstrom": 2.406, "formation_energy_ev_per_atom": -0.27, "static_dielectric_constant": 13.067, "refractive_index": 2.997, "tauc_gap_ev": 1.284, "bulk_modulus_gpa": 26.304, "shear_modulus_gpa": 13.525, "electronic_dielectric_constant": 8.503, "hse06_gap_between_levels_at_gamma_ev": 1.04, "failures": [], "structure_from_the_learned_potential": {"cubic_cell_side_angstrom": 13.498, "positions_angstrom": {"As": [[2.579, 2.562, 13.469], [12.548, 4.225, 12.68], [12.93, 3.533, 10.34], [2.673, 7.54, 1.863], [9.5, 10.748, 10.139], [8.58, 3.402, 10.595], [7.24, 1.119, 7.946], [10.819, 2.257, 10.216], [2.067, 12.123, 3.096], [8.983, 4.283, 3.424], [2.937, 9.087, 11.253], [1.867, 12.209, 9.489], [2.816, 1.011, 3.193], [4.377, 5.974, 2.648], [10.288, 13.381, 6.613], [8.598, 5.79, 9.926], [11.316, 6.269, 11.871], [8.517, 2.389, 5.114], [4.132, 0.964, 1.086], [12.279, 5.805, 9.631], [6.188, 1.992, 5.864], [13.192, 7.656, 12.764], [1.047, 5.578, 13.135], [10.29, 5.525, 8.219], [10.268, 5.992, 4.74], [1.051, 2.255, 1.903], [9.341, 0.206, 4.335], [1.861, 4.157, 3.175], [2.229, 10.709, 12.959], [4.168, 12.415, 6.533], [7.184, 11.545, 5.413], [12.89, 9.975, 10.006], [1.882, 11.998, 5.64], [10.797, 8.639, 10.063], [8.202, 12.359, 7.481], [5.598, 13.395, 4.732], [10.608, 7.948, 7.634], [0.804, 7.997, 10.595], [0.706, 6.026, 2.041], [3.938, 13.495, 8.857], [9.482, 2.155, 7.403], [6.395, 6.958, 1.605], [5.588, 10.388, 6.969]], "Ga": [[7.926, 9.905, 12.701], [4.283, 5.401, 10.266], [10.156, 2.396, 0.463], [0.96, 9.809, 6.516], [8.161, 7.068, 5.402], [6.795, 5.573, 8.27], [4.07, 7.51, 7.251], [4.091, 4.308, 0.844], [11.461, 1.07, 3.52], [6.31, 13.024, 11.4], [4.464, 10.777, 0.552], [1.255, 6.611, 6.439], [11.602, 11.388, 2.558], [12.515, 9.001, 3.725], [7.005, 2.096, 13.477], [0.792, 0.529, 6.688], [0.708, 3.555, 5.232], [3.182, 4.069, 7.887], [9.258, 8.864, 2.161], [3.557, 7.493, 13.048], [9.532, 13.178, 12.49]], "S": [[2.176, 4.971, 9.677], [12.714, 10.388, 7.778], [1.976, 8.25, 7.935], [5.3, 7.232, 9.121], [8.48, 8.545, 7.113], [5.183, 11.903, 9.792], [5.665, 2.6, 1.779], [10.91, 7.4, 3.04], [10.107, 11.003, 12.417], [12.752, 1.725, 5.387], [8.616, 0.669, 0.893], [11.951, 10.904, 4.82], [12.331, 13.405, 1.849], [6.516, 11.725, 13.353], [3.351, 5.631, 6.138], [13.252, 5.021, 6.657], [9.382, 11.074, 2.289], [6.805, 5.396, 6.033], [5.513, 1.576, 11.918], [5.534, 8.631, 0.253], [0.91, 8.25, 4.806], [12.931, 9.788, 1.683], [8.904, 8.089, 0.091], [8.376, 0.033, 10.64], [4.889, 5.617, 12.437], [7.543, 9.709, 10.473], [4.706, 8.87, 5.607]], "Se": [[2.163, 12.85, 11.783], [11.481, 1.144, 12.34], [8.542, 3.998, 13.011], [11.08, 3.374, 2.483], [2.555, 2.271, 6.408], [5.364, 3.647, 8.956], [0.139, 0.29, 8.939], [7.202, 8.37, 3.453], [4.174, 10.995, 2.943]]}}, "structure_relaxed_by_dft": {"cubic_cell_side_angstrom": 13.488, "positions_angstrom": {"As": [[2.612, 2.526, 13.409], [12.55, 4.225, 12.71], [12.959, 3.534, 10.373], [2.716, 7.545, 1.934], [9.486, 10.661, 10.108], [8.57, 3.369, 10.608], [7.14, 1.087, 7.927], [10.838, 2.287, 10.183], [2.013, 12.11, 3.083], [8.98, 4.293, 3.416], [2.937, 9.075, 11.252], [1.886, 12.175, 9.456], [2.761, 1.021, 3.16], [4.378, 5.908, 2.664], [10.283, 13.472, 6.702], [8.582, 5.765, 9.921], [11.27, 6.253, 11.846], [8.502, 2.408, 5.087], [4.116, 0.924, 1.076], [12.299, 5.814, 9.639], [6.173, 1.984, 5.809], [13.135, 7.693, 12.741], [1.051, 5.638, 13.142], [10.302, 5.512, 8.22], [10.266, 5.985, 4.764], [1.026, 2.273, 1.833], [9.367, 0.222, 4.391], [1.859, 4.167, 3.131], [2.245, 10.709, 12.978], [4.181, 12.407, 6.495], [7.22, 11.565, 5.359], [12.885, 10.014, 10.024], [1.877, 12.015, 5.605], [10.841, 8.57, 10.04], [8.175, 12.356, 7.474], [5.585, 13.355, 4.651], [10.638, 7.934, 7.624], [0.795, 8.019, 10.568], [0.691, 6.064, 2.062], [3.943, 0.014, 8.808], [9.36, 2.245, 7.43], [6.393, 6.944, 1.649], [5.661, 10.385, 6.956]], "Ga": [[7.847, 9.825, 12.705], [4.277, 5.393, 10.277], [10.184, 2.37, 0.429], [0.96, 9.832, 6.494], [8.153, 7.095, 5.399], [6.776, 5.532, 8.27], [4.08, 7.508, 7.276], [4.112, 4.269, 0.827], [11.48, 1.082, 3.523], [6.298, 12.988, 11.381], [4.488, 10.773, 0.603], [1.253, 6.636, 6.47], [11.612, 11.382, 2.559], [12.478, 8.979, 3.752], [7.017, 2.069, 13.481], [0.794, 0.56, 6.671], [0.704, 3.598, 5.208], [3.14, 4.076, 7.889], [9.262, 8.861, 2.154], [3.514, 7.46, 13.059], [9.522, 13.11, 12.458]], "S": [[2.156, 5.04, 9.673], [12.717, 10.439, 7.789], [1.995, 8.312, 7.936], [5.317, 7.229, 9.148], [8.503, 8.574, 7.114], [5.15, 11.879, 9.76], [5.667, 2.544, 1.806], [10.902, 7.359, 3.037], [10.073, 10.919, 12.364], [12.709, 1.763, 5.419], [8.642, 0.642, 0.881], [11.893, 10.89, 4.837], [12.371, 13.403, 1.861], [6.531, 11.718, 13.355], [3.345, 5.646, 6.14], [13.246, 5.025, 6.691], [9.397, 11.08, 2.221], [6.796, 5.401, 6.02], [5.514, 1.566, 11.909], [5.542, 8.61, 0.277], [0.905, 8.248, 4.803], [12.915, 9.747, 1.698], [8.906, 8.046, 0.095], [8.367, 0.007, 10.6], [4.914, 5.603, 12.444], [7.502, 9.683, 10.465], [4.783, 8.848, 5.624]], "Se": [[2.128, 12.829, 11.748], [11.468, 1.118, 12.261], [8.55, 3.981, 13.006], [11.064, 3.374, 2.476], [2.546, 2.293, 6.366], [5.319, 3.613, 8.948], [0.179, 0.307, 8.95], [7.2, 8.414, 3.455], [4.147, 10.98, 2.985]]}}, "run_times": ["melt and quench on a learned NEP in LAMMPS, and an anneal on PET-MAD-S 1.6, 6 runs (100 atoms): 1,408 to 1,564 s each on 4 vCPUs (AMD EPYC).", "r²SCAN+rVV10 relaxation in VASP, 6 runs (100 atoms): 268 to 930 s each on 16 vCPUs (AMD EPYC, Intel Xeon).", "r²SCAN response to a field in VASP, 3 runs (100 atoms): 1,107 to 4,191 s each on 16 vCPUs (AMD EPYC, Intel Xeon).", "r²SCAN+rVV10 force constants in VASP, 3 runs (100 atoms): 432 to 1,183 s each on 16 vCPUs (AMD EPYC, Intel Xeon).", "r²SCAN+rVV10 elastic constants in VASP, 6 runs (100 atoms): 862 to 1,085 s each on 16 vCPUs (AMD EPYC).", "HSE06 levels in VASP, 4 runs (100 atoms): 109 to 199 s each on 16 vCPUs (AMD EPYC, Intel Xeon).", "r²SCAN optical spectrum in VASP, 4 runs (100 atoms): 579 to 621 s each on 16 vCPUs (AMD EPYC, Intel Xeon).", "r²SCAN response to a field in VASP, with no result: 136 s on 16 vCPUs (AMD EPYC)."]}